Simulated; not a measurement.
{"material": "In on AlGaSb₂(110)", "family": "semiconductors under one contact", "design": {"semiconductor": "AlGaSb2", "face": "(110)", "contact": "In"}, "name": "In on AlGaSb₂(110)", "semiconductor": "AlGaSb2", "semiconductor_face": "(110)", "contact": "In", "contact_structure": "body-centred tetragonal", "contact_space_group": "I4/mmm", "spin": "none, so any magnetic order is left out", "terminating_element": null, "segregated_element": null, "method": "Periodic cells of alternating semiconductor and contact, each with two interfaces and its own orientation of the contact, which takes the strain. The learned potential PET-MAD chose each cell's endings and arrangement. Our DFT code then relaxed all but the semiconductor's middle in r²SCAN (PAW, 480 eV). A barrier joins r²SCAN's Fermi level to the bulk's HSE06 band edges through the electrostatic potential in that middle, with spin–orbit coupling in the valence edge. It and the interface energy are means of the cell's two interfaces. The interface energy is against the bulk semiconductor and the strained contact, whose strain energy is the learned potential's, at the chemical potentials given, which are in the middle of any range that is left free, and against the pure element for any added atoms. That with no reservoir has each cell at the potentials that favour it least, of those that the two crystals allow with the difference between the two mixed elements held as given. A relaxation has settled once its forces are under 0.12 eV/Å and the next step promises under 0.03 eV, or once they are under 0.35 eV/Å and two steps have gained under 0.03 eV.", "check_against_measurements": {"summary": "The calculated electron barriers were compared with 84 published values, for cleanly laid metals and a few silicides on 16 semiconductors, and their difference between two semiconductors under one contact was 0.42 eV off (root mean square), or 0.38 eV without two partly finished cases. Diamond, SiC, GaN and ZnO were then set aside, as their barriers had been 0.6 to 1.2 eV off in separate checks of changing the contact, and on the other eleven it was 0.30 eV off, against 0.58 eV for predicting none, with barriers that were 0.16 eV too low on average, and nearly 0.4 eV on ZnS, ZnTe and CdTe. The difference between two contacts on one III–V crystal was worse than predicting none, and so was that between two nitrides or other such compounds on Si or Ge. On Ge, counting a later comparison, six of the seven contacts that were calculated under 0.35 eV measure 0.49 to 0.60. The ordered alloys, InAs, GaSb, AlSb, AlP, BP, BAs, BeTe, CdSe, the polar faces of CdS, compound contacts on any of these but Si and Ge, hole barriers, interface energies and the effect of changing the face are unchecked.", "properties": {"electron barrier": {"bar": "missed, with an error in a change of 0.42 eV, against a bar of 0.40 and 1.50 for predicting no change, once two partly finished cases are counted", "least_change_taken_as_resolved": "0.45 eV"}}, "failed": {"a barrier's change between two contacts on one III–V crystal": "an error in a change of 0.22 eV, against a bar of 0.40 and 0.17 for predicting no change", "a barrier's change between two nitrides or other such compounds on Si or Ge": "an error in a change of 0.36 eV, against a bar of 0.40 and 0.26 for predicting no change"}}, "notes": ["every interface is clean and at 0 K; the search lets the outer 3 to 4 Å of each crystal mix, which for a reactive metal can take up most or all of the contact, as that may be only 11 Å thick", "the search is short and can miss the lowest arrangement, and the barriers have no image lowering or band bending", "the k-mesh is shifted to leave out the zone's centre, so states at a band's very edge aren't sampled; a negative barrier means that the Fermi level lies in the band, and its size is rough", "VASP supplied the band edges' small steps from the k-mesh to the true extrema, and the spin–orbit shift", "the two mixed elements' chemical potentials differ as the energies of formation of AlSb and GaSb do, or as nearly as the contact allows", "AlGaSb₂ is an ordered crystal, which stands for the alloy with equal parts", "a parent compound's calculated gap is 0.2 to 0.4 eV too narrow, so this crystal's is probably narrower than the real alloy's"], "caution": "Some of these results are doubtful; see the notes after them.", "electron_barrier_eV": 0.62, "hole_barrier_eV": 0.22, "hse06_band_gap_eV": 0.85, "interface_energy_J_per_m2": 0.26, "interface_energy_with_no_reservoir_J_per_m2": 0.34, "values_are": "means over the cells", "cells_without_a_result": 0, "barrier_standard_error_eV": 0.07, "barrier_standard_error_is": "from the 0.14 eV by which such a contact's cells usually scatter", "chemical_potentials_against_the_elements_eV": {"Al": -0.3, "Ga": -0.23, "Sb": -0.23, "In": 0.0}, "cells": [{"contact_face": "(110)", "contact_strains_percent": [5.4, -4.9], "area_angstrom2": 80.4, "formula": "Al18Ga18In42Sb39", "electron_barrier_eV": 0.58, "hole_barrier_eV": 0.27, "interface_energy_J_per_m2": 0.22, "k_mesh": [4, 4, 1], "largest_force_eV_per_angstrom": 0.06, "relaxation_settled": true, "thickest_mixed_layer_angstrom": 0.0, "contact_atoms": 42, "contact_atoms_over_3.6_angstrom_from_the_semiconductors": 30, "structure_from_the_learned_potential": {"lattice_angstrom": [[4.358, 6.152, 0.0], [-8.716, 6.152, 0.0], [0.899, 0.118, 42.258]], "species": ["In", "In", "In", "In", "In", "In", "In", "In", "In", "In", "In", "In", "In", "In", "Ga", "Sb", "Sb", "Ga", "Sb", "Sb", "Al", "Sb", "Al", "Al", "Sb", "Sb", "Ga", "Ga", "Sb", "Sb", "Ga", "Sb", "Al", "Sb", "Al", "Sb", "Al", "Ga", "Sb", "Ga", "Sb", "Ga", "Sb", "Sb", "Al", "Sb", "Al", "Sb", "Al", "Ga", "Sb", "Ga", "Sb", "Ga", "Sb", "Sb", "Al", "Sb", "Al", "Sb", "Al", "Ga", "Sb", "Ga", "Sb", "Ga", "Sb", "Sb", "Sb", "Al", "Al", "Sb", "Al", "Ga", "Ga", "Sb", "Sb", "Sb", "Ga", "Sb", "Al", "Sb", "Al", "Al", "Sb", "Sb", "Ga", "Sb", "In", "Sb", "In", "In", "In", "In", "In", "In", "In", "In", "In", "In", "In", "In", "In", "In", "In", "In", "In", "In", "In", "In", "In", "In", "In", "In", "In", "In", "In"], "cartesian_positions_angstrom": [[5.169, 4.351, -17.422], [-0.059, 8.705, -16.365], [-0.456, 5.749, -17.265], [0.522, 2.683, -16.724], [2.461, 6.789, -16.265], [-6.245, 6.517, -16.247], [-3.199, 6.516, -16.257], [0.568, 4.864, -14.563], [-6.022, 8.893, -14.441], [-1.972, 3.26, -14.544], [-4.695, 4.732, -14.261], [-2.664, 8.901, -14.614], [-4.442, 11.36, -14.509], [0.055, 6.204, -12.132], [0.002, 0.104, -12.053], [-2.34, 7.682, -12.038], [-2.059, 1.764, -12.05], [-4.415, 6.025, -11.929], [-6.489, 7.672, -11.92], [-4.355, 10.828, -9.874], [-2.232, 9.209, -9.85], [-4.375, 4.544, -9.757], [-2.143, 3.107, -9.783], [-6.511, 9.265, -9.795], [0.026, 4.63, -9.764], [-2.196, 7.691, -7.644], [-4.346, 12.306, -7.643], [-4.369, 6.144, -7.624], [2.197, 7.697, -7.625], [-6.527, 7.7, -7.63], [0.007, 6.18, -7.614], [-4.358, 4.62, -5.448], [-2.179, 9.228, -5.448], [-4.358, 10.772, -5.448], [2.179, 3.076, -5.448], [0.0, 4.62, -5.448], [-2.179, 3.076, -5.448], [-4.358, 6.152, -3.269], [-2.179, 7.684, -3.269], [4.358, 6.152, -3.269], [-6.537, 7.684, -3.269], [0.0, 6.152, -3.269], [2.179, 7.684, -3.269], [-4.358, 4.62, -1.09], [-2.179, 9.228, -1.09], [-4.358, 10.772, -1.09], [2.179, 3.076, -1.09], [0.0, 4.62, -1.09], [-2.179, 3.076, -1.09], [-4.358, 6.152, 1.09], [-2.179, 7.684, 1.09], [4.358, 6.152, 1.09], [-6.537, 7.684, 1.09], [0.0, 6.152, 1.09], [2.179, 7.684, 1.09], [-4.358, 4.62, 3.269], [-2.179, 9.228, 3.269], [-4.358, 10.772, 3.269], [2.179, 3.076, 3.269], [0.0, 4.62, 3.269], [-2.179, 3.076, 3.269], [-4.358, 6.152, 5.448], [-2.179, 7.684, 5.448], [4.358, 6.152, 5.448], [-6.537, 7.684, 5.448], [0.0, 6.152, 5.448], [2.179, 7.684, 5.448], [-0.012, 4.62, 7.635], [-4.361, 4.613, 7.615], [-6.554, 9.23, 7.62], [-2.185, 3.072, 7.628], [-4.366, 10.758, 7.625], [-2.182, 9.225, 7.63], [-0.013, 6.151, 9.828], [-4.36, 6.17, 9.775], [2.168, 7.681, 9.81], [-6.553, 7.679, 9.789], [-2.184, 7.701, 9.823], [-4.377, 12.292, 9.804], [-0.016, 4.598, 12.003], [-2.204, 3.103, 11.964], [-4.367, 4.637, 11.938], [-6.575, 9.184, 11.986], [-2.192, 9.288, 11.972], [-4.405, 10.748, 11.981], [-2.079, 1.621, 14.168], [-0.037, -0.028, 14.15], [-2.162, 7.951, 14.254], [-4.299, 6.11, 14.363], [-6.632, 7.701, 14.194], [0.024, 6.133, 14.419], [1.448, 3.49, 16.206], [-4.62, 11.225, 16.622], [-2.388, 9.256, 16.797], [-1.803, 2.568, 16.841], [-3.861, 4.693, 16.757], [0.462, 1.51, 18.475], [2.023, 6.036, 18.74], [-0.638, 5.457, 17.186], [-5.266, 8.774, 18.433], [-2.935, 6.817, 18.687], [-6.167, 5.586, 18.578], [-0.083, 8.409, 18.629], [4.183, 5.952, 21.002], [-0.371, 4.11, 19.889], [-2.568, 2.448, 21.003], [-2.265, 6.235, 21.487], [-4.85, 4.598, 21.059], [-3.184, 9.281, 20.773], [-6.463, 9.306, 21.236], [-0.341, 1.999, 23.199], [0.809, 5.952, 22.025], [-2.162, 4.405, 23.816], [-0.66, 8.622, 23.244], [-3.767, 8.071, 23.618], [-6.28, 6.644, 22.764], [-5.534, 10.884, 23.786]]}, "structure_relaxed_in_r2scan": {"lattice_angstrom": [[4.358, 6.152, 0.0], [-8.716, 6.152, 0.0], [0.744, -0.09, 42.424]], "species": ["In", "In", "In", "In", "In", "In", "In", "In", "In", "In", "In", "In", "In", "In", "Ga", "Sb", "Sb", "Ga", "Sb", "Sb", "Al", "Sb", "Al", "Al", "Sb", "Sb", "Ga", "Ga", "Sb", "Sb", "Ga", "Sb", "Al", "Sb", "Al", "Sb", "Al", "Ga", "Sb", "Ga", "Sb", "Ga", "Sb", "Sb", "Al", "Sb", "Al", "Sb", "Al", "Ga", "Sb", "Ga", "Sb", "Ga", "Sb", "Sb", "Al", "Sb", "Al", "Sb", "Al", "Ga", "Sb", "Ga", "Sb", "Ga", "Sb", "Sb", "Sb", "Al", "Al", "Sb", "Al", "Ga", "Ga", "Sb", "Sb", "Sb", "Ga", "Sb", "Al", "Sb", "Al", "Al", "Sb", "Sb", "Ga", "Sb", "In", "Sb", "In", "In", "In", "In", "In", "In", "In", "In", "In", "In", "In", "In", "In", "In", "In", "In", "In", "In", "In", "In", "In", "In", "In", "In", "In", "In", "In"], "cartesian_positions_angstrom": [[4.994, 4.477, -17.336], [-0.085, 8.79, -16.393], [-0.166, 5.802, -17.416], [0.634, 2.707, -16.904], [2.54, 6.865, -16.312], [-6.02, 6.537, -16.376], [-2.807, 6.326, -16.081], [0.574, 4.801, -14.614], [-6.1, 8.804, -14.455], [-2.004, 3.266, -14.548], [-4.757, 4.764, -14.24], [-2.719, 8.897, -14.608], [-4.596, 11.307, -14.468], [0.039, 6.185, -12.166], [-0.053, 0.064, -12.028], [-2.355, 7.678, -12.023], [-2.094, 1.773, -12.044], [-4.443, 6.044, -11.894], [-6.556, 7.64, -11.909], [-4.388, 10.809, -9.848], [-2.245, 9.212, -9.826], [-4.393, 4.555, -9.732], [-2.166, 3.106, -9.76], [-6.546, 9.25, -9.779], [0.007, 4.634, -9.772], [-2.2, 7.68, -7.635], [-4.357, 12.296, -7.635], [-4.375, 6.148, -7.61], [2.19, 7.679, -7.617], [-6.54, 7.683, -7.621], [-0.001, 6.173, -7.614], [-4.358, 4.62, -5.448], [-2.179, 9.228, -5.448], [-4.358, 10.772, -5.448], [2.179, 3.076, -5.448], [0.0, 4.62, -5.448], [-2.179, 3.076, -5.448], [-4.358, 6.152, -3.269], [-2.179, 7.684, -3.269], [4.358, 6.152, -3.269], [-6.537, 7.684, -3.269], [0.0, 6.152, -3.269], [2.179, 7.684, -3.269], [-4.358, 4.62, -1.09], [-2.179, 9.228, -1.09], [-4.358, 10.772, -1.09], [2.179, 3.076, -1.09], [0.0, 4.62, -1.09], [-2.179, 3.076, -1.09], [-4.358, 6.152, 1.09], [-2.179, 7.684, 1.09], [4.358, 6.152, 1.09], [-6.537, 7.684, 1.09], [0.0, 6.152, 1.09], [2.179, 7.684, 1.09], [-4.358, 4.62, 3.269], [-2.179, 9.228, 3.269], [-4.358, 10.772, 3.269], [2.179, 3.076, 3.269], [0.0, 4.62, 3.269], [-2.179, 3.076, 3.269], [-4.358, 6.152, 5.448], [-2.179, 7.684, 5.448], [4.358, 6.152, 5.448], [-6.537, 7.684, 5.448], [0.0, 6.152, 5.448], [2.179, 7.684, 5.448], [-0.0, 4.633, 7.632], [-4.35, 4.627, 7.611], [-6.539, 9.241, 7.612], [-2.175, 3.08, 7.62], [-4.353, 10.778, 7.624], [-2.172, 9.236, 7.622], [0.008, 6.168, 9.814], [-4.339, 6.187, 9.756], [2.189, 7.688, 9.796], [-6.526, 7.694, 9.777], [-2.162, 7.706, 9.808], [-4.349, 12.32, 9.792], [0.014, 4.613, 11.976], [-2.17, 3.108, 11.943], [-4.329, 4.649, 11.902], [-6.518, 9.232, 11.949], [-2.157, 9.308, 11.943], [-4.351, 10.803, 11.973], [-2.074, 1.616, 14.155], [0.032, 0.05, 14.135], [-2.123, 7.972, 14.232], [-4.28, 6.157, 14.3], [-6.575, 7.809, 14.19], [0.02, 6.111, 14.41], [1.676, 3.632, 16.225], [-4.441, 11.364, 16.643], [-2.334, 9.335, 16.745], [-1.783, 2.592, 16.816], [-3.767, 4.759, 16.697], [0.617, 1.708, 18.404], [2.126, 6.059, 18.937], [-0.538, 5.442, 17.223], [-5.172, 8.955, 18.515], [-2.918, 6.931, 18.657], [-6.01, 5.739, 18.498], [-0.045, 8.37, 18.435], [4.675, 5.995, 20.877], [-0.634, 4.081, 19.964], [-2.856, 2.396, 20.986], [-2.762, 6.053, 21.467], [-5.254, 4.327, 20.978], [-3.573, 9.121, 21.106], [-6.773, 9.081, 21.347], [-0.551, 1.794, 23.205], [0.593, 5.844, 22.021], [-2.179, 4.387, 23.884], [-0.703, 8.531, 23.315], [-3.569, 7.799, 23.908], [-6.137, 6.447, 23.06], [-5.542, 10.894, 23.545]]}}, {"contact_face": "(110)", "contact_strains_percent": [5.2, -4.8], "area_angstrom2": 80.4, "formula": "Al18Ga18In42Sb40", "electron_barrier_eV": 0.65, "hole_barrier_eV": 0.2, "interface_energy_J_per_m2": 0.25, "k_mesh": [4, 4, 1], "largest_force_eV_per_angstrom": 0.065, "relaxation_settled": true, "thickest_mixed_layer_angstrom": 2.3, "contact_atoms": 42, "contact_atoms_over_3.6_angstrom_from_the_semiconductors": 30, "structure_from_the_learned_potential": {"lattice_angstrom": [[4.358, 6.152, 0.0], [-8.716, 6.152, 0.0], [2.565, -2.082, 42.672]], "species": ["In", "In", "In", "In", "In", "In", "In", "In", "In", "In", "In", "In", "Sb", "In", "In", "Sb", "Sb", "Sb", "Ga", "Sb", "Al", "Al", "Sb", "Sb", "Al", "Sb", "Sb", "Sb", "Ga", "Ga", "Ga", "Sb", "Al", "Sb", "Al", "Sb", "Al", "Ga", "Sb", "Ga", "Sb", "Ga", "Sb", "Sb", "Al", "Sb", "Al", "Sb", "Al", "Ga", "Sb", "Ga", "Sb", "Ga", "Sb", "Sb", "Al", "Sb", "Al", "Sb", "Al", "Ga", "Sb", "Ga", "Sb", "Ga", "Sb", "Sb", "Sb", "Al", "Sb", "Al", "Al", "Sb", "Ga", "Ga", "Ga", "Sb", "Sb", "Sb", "Al", "Sb", "Al", "Sb", "Al", "Ga", "Sb", "Ga", "Sb", "Sb", "In", "In", "In", "In", "In", "In", "In", "In", "In", "In", "In", "In", "In", "In", "In", "In", "In", "In", "In", "In", "In", "In", "In", "In", "In", "In", "In", "In"], "cartesian_positions_angstrom": [[-3.515, 4.481, -17.813], [-6.559, 4.874, -17.186], [0.178, 3.077, -16.715], [3.667, 6.382, -16.54], [0.593, 6.651, -16.595], [-2.463, 7.018, -16.369], [-5.58, 7.7, -16.556], [-2.333, 2.42, -14.854], [-0.698, 4.925, -14.514], [-2.016, 9.242, -14.534], [-4.009, 4.847, -14.802], [2.003, 3.247, -14.32], [-4.347, 10.962, -14.231], [0.013, 6.093, -12.041], [-4.311, 6.18, -12.273], [-2.101, 1.614, -12.088], [-6.624, 7.763, -12.009], [-2.126, 7.928, -12.014], [-0.012, 0.04, -11.97], [-4.377, 10.798, -9.8], [-6.526, 9.22, -9.785], [-2.205, 3.064, -9.84], [-0.009, 4.545, -9.702], [-4.331, 4.65, -9.839], [-2.168, 9.32, -9.783], [2.167, 7.694, -7.642], [-6.52, 7.675, -7.617], [-2.175, 7.716, -7.642], [-4.366, 12.321, -7.62], [-0.009, 6.168, -7.604], [-4.334, 6.153, -7.636], [-4.358, 4.62, -5.448], [-2.179, 9.228, -5.448], [-4.358, 10.772, -5.448], [2.179, 3.076, -5.448], [0.0, 4.62, -5.448], [-2.179, 3.076, -5.448], [-4.358, 6.152, -3.269], [-2.179, 7.684, -3.269], [4.358, 6.152, -3.269], [-6.537, 7.684, -3.269], [0.0, 6.152, -3.269], [2.179, 7.684, -3.269], [-4.358, 4.62, -1.09], [-2.179, 9.228, -1.09], [-4.358, 10.772, -1.09], [2.179, 3.076, -1.09], [0.0, 4.62, -1.09], [-2.179, 3.076, -1.09], [-4.358, 6.152, 1.09], [-2.179, 7.684, 1.09], [4.358, 6.152, 1.09], [-6.537, 7.684, 1.09], [0.0, 6.152, 1.09], [2.179, 7.684, 1.09], [-4.358, 4.62, 3.269], [-2.179, 9.228, 3.269], [-4.358, 10.772, 3.269], [2.179, 3.076, 3.269], [0.0, 4.62, 3.269], [-2.179, 3.076, 3.269], [-4.358, 6.152, 5.448], [-2.179, 7.684, 5.448], [4.358, 6.152, 5.448], [-6.537, 7.684, 5.448], [0.0, 6.152, 5.448], [2.179, 7.684, 5.448], [-0.012, 4.607, 7.613], [-4.362, 10.766, 7.63], [-6.542, 9.228, 7.619], [-4.359, 4.612, 7.632], [-2.188, 3.065, 7.628], [-2.184, 9.224, 7.637], [-6.535, 7.669, 9.779], [-0.025, 6.15, 9.784], [-4.371, 12.295, 9.82], [-4.352, 6.148, 9.817], [2.154, 7.676, 9.806], [-2.184, 7.713, 9.843], [-0.022, 4.564, 11.911], [-6.554, 9.211, 11.943], [-4.373, 10.762, 12.011], [-2.225, 3.057, 11.989], [-4.364, 4.671, 12.041], [-2.163, 9.257, 12.041], [-0.022, 0.076, 14.137], [-6.578, 7.76, 14.178], [-4.371, 6.264, 14.218], [-2.165, 1.611, 14.234], [-2.204, 7.769, 14.263], [-0.029, 5.928, 14.414], [-1.554, 3.771, 16.072], [1.496, 3.708, 16.087], [-4.492, 11.054, 16.493], [-4.263, 4.831, 16.465], [-2.224, 9.188, 16.773], [-0.161, 1.658, 17.84], [-4.278, 7.32, 18.133], [1.684, 6.183, 18.41], [-1.12, 7.116, 18.669], [-6.353, 9.307, 19.013], [-1.881, 4.067, 19.102], [-4.896, 4.223, 19.35], [-3.423, 11.406, 19.338], [-0.355, 1.711, 20.95], [0.647, 4.738, 21.161], [-2.933, 6.433, 21.062], [-5.901, 7.008, 21.138], [0.896, 7.868, 21.125], [-1.796, 9.16, 21.862], [-4.8, 10.009, 21.629], [1.755, 2.928, 23.635], [1.845, 6.136, 23.754], [-1.148, 6.808, 23.927], [-3.794, 8.496, 24.25], [-2.118, 4.047, 22.673], [-4.962, 5.238, 23.561], [-3.716, 12.264, 23.428]]}, "structure_relaxed_in_r2scan": {"lattice_angstrom": [[4.358, 6.152, 0.0], [-8.716, 6.152, 0.0], [2.444, -1.846, 42.953]], "species": ["In", "In", "In", "In", "In", "In", "In", "In", "In", "In", "In", "In", "Sb", "In", "In", "Sb", "Sb", "Sb", "Ga", "Sb", "Al", "Al", "Sb", "Sb", "Al", "Sb", "Sb", "Sb", "Ga", "Ga", "Ga", "Sb", "Al", "Sb", "Al", "Sb", "Al", "Ga", "Sb", "Ga", "Sb", "Ga", "Sb", "Sb", "Al", "Sb", "Al", "Sb", "Al", "Ga", "Sb", "Ga", "Sb", "Ga", "Sb", "Sb", "Al", "Sb", "Al", "Sb", "Al", "Ga", "Sb", "Ga", "Sb", "Ga", "Sb", "Sb", "Sb", "Al", "Sb", "Al", "Al", "Sb", "Ga", "Ga", "Ga", "Sb", "Sb", "Sb", "Al", "Sb", "Al", "Sb", "Al", "Ga", "Sb", "Ga", "Sb", "Sb", "In", "In", "In", "In", "In", "In", "In", "In", "In", "In", "In", "In", "In", "In", "In", "In", "In", "In", "In", "In", "In", "In", "In", "In", "In", "In", "In", "In"], "cartesian_positions_angstrom": [[-3.43, 4.397, -17.922], [-6.494, 4.848, -17.436], [0.275, 2.998, -16.53], [3.582, 6.32, -16.72], [0.594, 6.497, -16.52], [-2.401, 7.011, -16.34], [-5.552, 7.608, -16.458], [-2.374, 2.447, -14.888], [-0.699, 4.867, -14.398], [-2.079, 9.288, -14.504], [-4.111, 4.927, -14.927], [2.078, 3.279, -14.234], [-4.346, 11.067, -14.278], [-0.002, 6.128, -11.983], [-4.325, 6.142, -12.284], [-2.123, 1.653, -12.092], [-6.62, 7.764, -11.968], [-2.162, 7.931, -12.005], [-0.036, 0.077, -11.972], [-4.385, 10.827, -9.806], [-6.529, 9.236, -9.758], [-2.214, 3.068, -9.818], [-0.02, 4.556, -9.674], [-4.348, 4.647, -9.827], [-2.194, 9.319, -9.764], [2.164, 7.686, -7.634], [-6.526, 7.669, -7.61], [-2.184, 7.706, -7.634], [-4.372, 12.32, -7.615], [-0.012, 6.173, -7.589], [-4.344, 6.152, -7.631], [-4.358, 4.62, -5.448], [-2.179, 9.228, -5.448], [-4.358, 10.772, -5.448], [2.179, 3.076, -5.448], [0.0, 4.62, -5.448], [-2.179, 3.076, -5.448], [-4.358, 6.152, -3.269], [-2.179, 7.684, -3.269], [4.358, 6.152, -3.269], [-6.537, 7.684, -3.269], [0.0, 6.152, -3.269], [2.179, 7.684, -3.269], [-4.358, 4.62, -1.09], [-2.179, 9.228, -1.09], [-4.358, 10.772, -1.09], [2.179, 3.076, -1.09], [0.0, 4.62, -1.09], [-2.179, 3.076, -1.09], [-4.358, 6.152, 1.09], [-2.179, 7.684, 1.09], [4.358, 6.152, 1.09], [-6.537, 7.684, 1.09], [0.0, 6.152, 1.09], [2.179, 7.684, 1.09], [-4.358, 4.62, 3.269], [-2.179, 9.228, 3.269], [-4.358, 10.772, 3.269], [2.179, 3.076, 3.269], [0.0, 4.62, 3.269], [-2.179, 3.076, 3.269], [-4.358, 6.152, 5.448], [-2.179, 7.684, 5.448], [4.358, 6.152, 5.448], [-6.537, 7.684, 5.448], [0.0, 6.152, 5.448], [2.179, 7.684, 5.448], [-0.009, 4.619, 7.61], [-4.363, 10.771, 7.613], [-6.544, 9.234, 7.608], [-4.356, 4.619, 7.62], [-2.184, 3.072, 7.618], [-2.182, 9.231, 7.623], [-6.533, 7.662, 9.751], [-0.019, 6.168, 9.764], [-4.362, 12.3, 9.785], [-4.352, 6.151, 9.792], [2.167, 7.672, 9.784], [-2.185, 7.703, 9.812], [-0.016, 4.566, 11.868], [-6.545, 9.215, 11.895], [-4.37, 10.77, 11.96], [-2.216, 3.058, 11.956], [-4.364, 4.664, 11.997], [-2.165, 9.254, 11.995], [-0.01, 0.072, 14.076], [-6.566, 7.758, 14.119], [-4.377, 6.24, 14.166], [-2.156, 1.615, 14.209], [-2.208, 7.748, 14.206], [-0.014, 5.921, 14.381], [-1.535, 3.794, 16.032], [1.563, 3.712, 16.02], [-4.45, 11.162, 16.487], [-4.242, 4.859, 16.46], [-2.217, 9.256, 16.649], [-0.016, 1.727, 17.817], [-4.145, 7.342, 18.141], [1.691, 6.206, 18.28], [-1.065, 7.276, 18.963], [-6.135, 9.375, 18.982], [-1.906, 4.161, 19.025], [-4.929, 4.274, 19.385], [-3.45, 11.231, 19.42], [-0.521, 1.836, 20.791], [0.742, 4.602, 21.088], [-3.072, 6.366, 21.2], [-6.036, 7.088, 21.106], [0.927, 7.599, 21.488], [-1.665, 9.067, 22.003], [-4.727, 9.842, 21.847], [1.839, 2.856, 23.999], [1.899, 5.949, 23.966], [-1.119, 6.769, 24.218], [-3.781, 8.245, 24.396], [-2.119, 4.007, 22.664], [-5.309, 5.389, 23.736], [-3.919, 12.468, 23.147]]}}, {"contact_face": "(101)", "contact_strains_percent": [3.2, 0.8], "area_angstrom2": 80.4, "formula": "Al18Ga17In47Sb39", "electron_barrier_eV": 0.64, "hole_barrier_eV": 0.21, "interface_energy_J_per_m2": 0.3, "rough_electron_barriers_at_the_semiconductors_upper_and_lower_faces_from_the_field_in_its_middle_eV": [0.59, 0.7], "k_mesh": [4, 2, 1], "largest_force_eV_per_angstrom": 0.069, "relaxation_settled": true, "thickest_mixed_layer_angstrom": 0.1, "contact_atoms": 47, "contact_atoms_over_3.6_angstrom_from_the_semiconductors": 34, "structure_from_the_learned_potential": {"lattice_angstrom": [[0.0, 6.152, 0.0], [-13.075, 0.0, 0.0], [-1.655, 3.58, 43.439]], "species": ["In", "In", "In", "In", "In", "In", "In", "In", "In", "In", "In", "In", "In", "Sb", "In", "Sb", "In", "Sb", "Sb", "Al", "Al", "Al", "Sb", "Sb", "Sb", "Sb", "Ga", "Sb", "Ga", "Ga", "Sb", "Al", "Sb", "Al", "Sb", "Al", "Ga", "Sb", "Ga", "Sb", "Ga", "Sb", "Sb", "Al", "Sb", "Al", "Sb", "Al", "Ga", "Sb", "Ga", "Sb", "Ga", "Sb", "Sb", "Al", "Sb", "Al", "Sb", "Al", "Ga", "Sb", "Ga", "Sb", "Ga", "Sb", "Al", "Sb", "Sb", "Sb", "Al", "Al", "Ga", "Ga", "Sb", "Ga", "Sb", "Sb", "Al", "Sb", "Sb", "Sb", "Al", "Al", "Sb", "Ga", "Ga", "Sb", "Sb", "In", "In", "In", "In", "In", "In", "In", "In", "In", "In", "In", "In", "In", "In", "In", "In", "In", "In", "In", "In", "In", "In", "In", "In", "In", "In", "In", "In", "In", "In", "In", "In"], "cartesian_positions_angstrom": [[-1.618, 2.525, -16.234], [-11.5, 2.607, -16.256], [-8.421, 1.918, -16.206], [-4.718, 1.624, -16.169], [-2.639, 5.596, -16.385], [-10.21, 5.605, -16.416], [-6.792, 5.533, -16.174], [-12.966, 6.067, -15.361], [-9.464, 3.878, -14.06], [-3.576, 3.881, -14.131], [-6.477, 3.299, -14.298], [-13.053, 3.417, -13.656], [-13.076, 0.049, -12.279], [-10.829, 1.905, -12.191], [-8.798, 6.001, -12.212], [-2.238, 1.921, -12.22], [-4.256, 5.988, -12.25], [-6.527, 1.542, -12.075], [0.002, 4.673, -9.814], [-10.902, 3.112, -9.809], [-2.17, 3.112, -9.821], [-6.531, 3.045, -9.835], [-8.706, 4.598, -9.738], [-4.359, 4.604, -9.756], [-10.901, 1.547, -7.645], [-2.172, 1.549, -7.651], [-0.001, 6.172, -7.613], [-6.532, 1.545, -7.631], [-4.359, 6.17, -7.61], [-8.711, 6.176, -7.605], [-8.716, 4.62, -5.448], [-10.896, 3.076, -5.448], [-4.358, 4.62, -5.448], [-6.537, 3.076, -5.448], [0.0, 4.62, -5.448], [-2.179, 3.076, -5.448], [-8.716, 0.0, -3.269], [-10.896, 1.532, -3.269], [-4.358, 0.0, -3.269], [-6.537, 1.532, -3.269], [0.0, 0.0, -3.269], [-2.179, 1.532, -3.269], [-8.716, 4.62, -1.09], [-10.896, 3.076, -1.09], [-4.358, 4.62, -1.09], [-6.537, 3.076, -1.09], [0.0, 4.62, -1.09], [-2.179, 3.076, -1.09], [-8.716, 0.0, 1.09], [-10.896, 1.532, 1.09], [-4.358, 0.0, 1.09], [-6.537, 1.532, 1.09], [0.0, 0.0, 1.09], [-2.179, 1.532, 1.09], [-8.716, 4.62, 3.269], [-10.896, 3.076, 3.269], [-4.358, 4.62, 3.269], [-6.537, 3.076, 3.269], [0.0, 4.62, 3.269], [-2.179, 3.076, 3.269], [-8.716, 0.0, 5.448], [-10.896, 1.532, 5.448], [-4.358, 0.0, 5.448], [-6.537, 1.532, 5.448], [0.0, 0.0, 5.448], [-2.179, 1.532, 5.448], [-6.542, 3.079, 7.61], [-4.355, 4.606, 7.619], [-8.726, 4.606, 7.619], [-0.004, 4.613, 7.634], [-10.908, 3.065, 7.634], [-2.175, 3.065, 7.633], [-4.358, 6.16, 9.779], [-8.728, 6.162, 9.779], [-6.542, 1.542, 9.78], [-0.005, 6.127, 9.835], [-2.176, 1.526, 9.823], [-10.907, 1.527, 9.825], [-6.55, 3.163, 11.896], [-8.752, 4.637, 11.958], [-4.342, 4.633, 11.957], [-0.009, 4.525, 11.991], [-2.216, 3.042, 12.017], [-10.878, 3.044, 12.019], [-6.546, 1.567, 13.983], [-8.684, 6.162, 14.13], [-4.408, 0.014, 14.124], [-10.804, 1.608, 14.265], [-2.274, 1.597, 14.26], [0.002, 5.993, 14.416], [-8.115, 5.107, 16.513], [-4.997, 5.104, 16.504], [0.004, 2.573, 16.572], [-6.555, 2.526, 16.666], [-9.815, 2.757, 16.81], [-3.275, 2.774, 16.776], [0.017, 5.535, 17.245], [-8.094, 0.943, 18.799], [-4.997, 0.957, 18.781], [-11.138, 0.986, 18.912], [-1.955, 0.987, 18.845], [-1.741, 4.051, 19.295], [-11.336, 4.057, 19.341], [-8.15, 4.074, 19.583], [-4.997, 4.085, 19.538], [-6.556, 4.523, 22.284], [-8.129, 1.354, 21.853], [-9.804, 4.662, 22.138], [-11.448, 1.528, 21.828], [0.011, 4.653, 21.853], [-1.573, 1.443, 21.755], [-3.273, 4.72, 21.985], [-4.91, 1.462, 21.793], [-6.549, 2.735, 24.741], [-8.215, -0.101, 24.812], [-9.879, 2.667, 24.455], [-11.513, -0.227, 24.476], [-0.106, 2.8, 24.345], [-1.684, -0.283, 24.483], [-3.168, 2.742, 24.305], [-4.996, -0.064, 24.573]]}, "structure_relaxed_in_r2scan": {"lattice_angstrom": [[0.0, 6.152, 0.0], [-13.075, 0.0, 0.0], [-1.555, 4.949, 43.44]], "species": ["In", "In", "In", "In", "In", "In", "In", "In", "In", "In", "In", "In", "In", "Sb", "In", "Sb", "In", "Sb", "Sb", "Al", "Al", "Al", "Sb", "Sb", "Sb", "Sb", "Ga", "Sb", "Ga", "Ga", "Sb", "Al", "Sb", "Al", "Sb", "Al", "Ga", "Sb", "Ga", "Sb", "Ga", "Sb", "Sb", "Al", "Sb", "Al", "Sb", "Al", "Ga", "Sb", "Ga", "Sb", "Ga", "Sb", "Sb", "Al", "Sb", "Al", "Sb", "Al", "Ga", "Sb", "Ga", "Sb", "Ga", "Sb", "Al", "Sb", "Sb", "Sb", "Al", "Al", "Ga", "Ga", "Sb", "Ga", "Sb", "Sb", "Al", "Sb", "Sb", "Sb", "Al", "Al", "Sb", "Ga", "Ga", "Sb", "Sb", "In", "In", "In", "In", "In", "In", "In", "In", "In", "In", "In", "In", "In", "In", "In", "In", "In", "In", "In", "In", "In", "In", "In", "In", "In", "In", "In", "In", "In", "In", "In", "In"], "cartesian_positions_angstrom": [[-1.596, 2.45, -16.315], [-11.481, 2.43, -16.259], [-8.362, 2.074, -16.228], [-4.686, 1.829, -16.057], [-2.968, 5.531, -16.488], [-9.955, 5.61, -16.434], [-6.622, 5.644, -16.209], [-13.021, 5.818, -16.21], [-9.564, 3.933, -14.022], [-3.533, 3.947, -14.044], [-6.53, 3.46, -14.188], [-13.113, 3.675, -13.876], [-13.092, -0.012, -12.279], [-10.915, 1.913, -12.239], [-8.829, 6.057, -12.179], [-2.182, 1.938, -12.244], [-4.253, 6.062, -12.195], [-6.545, 1.582, -12.042], [0.001, 4.694, -9.759], [-10.928, 3.104, -9.819], [-2.148, 3.11, -9.817], [-6.532, 3.071, -9.799], [-8.724, 4.599, -9.733], [-4.347, 4.611, -9.739], [-10.9, 1.542, -7.642], [-2.172, 1.543, -7.643], [0.001, 6.181, -7.585], [-6.536, 1.527, -7.622], [-4.351, 6.171, -7.601], [-8.721, 6.17, -7.602], [-8.716, 4.62, -5.448], [-10.896, 3.076, -5.448], [-4.358, 4.62, -5.448], [-6.537, 3.076, -5.448], [0.0, 4.62, -5.448], [-2.179, 3.076, -5.448], [-8.716, 0.0, -3.269], [-10.896, 1.532, -3.269], [-4.358, 0.0, -3.269], [-6.537, 1.532, -3.269], [0.0, 0.0, -3.269], [-2.179, 1.532, -3.269], [-8.716, 4.62, -1.09], [-10.896, 3.076, -1.09], [-4.358, 4.62, -1.09], [-6.537, 3.076, -1.09], [0.0, 4.62, -1.09], [-2.179, 3.076, -1.09], [-8.716, 0.0, 1.09], [-10.896, 1.532, 1.09], [-4.358, 0.0, 1.09], [-6.537, 1.532, 1.09], [0.0, 0.0, 1.09], [-2.179, 1.532, 1.09], [-8.716, 4.62, 3.269], [-10.896, 3.076, 3.269], [-4.358, 4.62, 3.269], [-6.537, 3.076, 3.269], [0.0, 4.62, 3.269], [-2.179, 3.076, 3.269], [-8.716, 0.0, 5.448], [-10.896, 1.532, 5.448], [-4.358, 0.0, 5.448], [-6.537, 1.532, 5.448], [0.0, 0.0, 5.448], [-2.179, 1.532, 5.448], [-6.541, 3.092, 7.604], [-4.354, 4.62, 7.618], [-8.727, 4.621, 7.619], [-0.004, 4.629, 7.633], [-10.908, 3.077, 7.626], [-2.173, 3.076, 7.627], [-4.356, 6.181, 9.771], [-8.728, 6.18, 9.774], [-6.542, 1.542, 9.764], [-0.005, 6.14, 9.832], [-2.174, 1.534, 9.812], [-10.911, 1.533, 9.808], [-6.543, 3.147, 11.886], [-8.727, 4.644, 11.934], [-4.356, 4.642, 11.931], [-0.002, 4.577, 12.002], [-2.207, 3.083, 11.985], [-10.872, 3.078, 11.982], [-6.548, 1.568, 13.995], [-8.667, 6.148, 14.109], [-4.418, 0.015, 14.088], [-10.757, 1.614, 14.203], [-2.318, 1.608, 14.201], [0.002, 6.126, 14.387], [-8.257, 5.078, 16.539], [-4.804, 5.08, 16.515], [0.036, 2.362, 17.425], [-6.52, 2.654, 16.622], [-10.023, 2.738, 16.773], [-2.955, 2.832, 16.745], [-0.049, 5.332, 17.124], [-8.088, 1.045, 18.593], [-4.923, 1.047, 18.542], [-11.054, 0.781, 18.946], [-1.971, 0.812, 18.96], [-1.665, 4.014, 19.433], [-11.332, 4.031, 19.406], [-8.189, 4.161, 19.511], [-5.088, 4.125, 19.466], [-6.532, 3.854, 22.378], [-8.195, 1.217, 21.566], [-9.77, 4.322, 22.201], [-11.36, 1.526, 21.854], [0.044, 4.396, 22.011], [-1.474, 1.31, 21.876], [-3.276, 4.472, 21.96], [-4.78, 1.278, 21.52], [-6.547, 2.742, 25.185], [-8.159, -0.02, 24.357], [-9.847, 2.83, 24.833], [-11.518, -0.122, 24.369], [-0.074, 2.868, 24.61], [-1.724, -0.314, 24.411], [-3.305, 2.721, 24.406], [-5.003, -0.106, 24.288]]}}, {"contact_face": "(101)", "contact_strains_percent": [2.0, -1.1], "area_angstrom2": 107.2, "formula": "Al24Ga24In61Sb52", "electron_barrier_eV": 0.63, "hole_barrier_eV": 0.22, "interface_energy_J_per_m2": 0.29, "k_mesh": [4, 2, 1], "largest_force_eV_per_angstrom": 0.06, "relaxation_settled": true, "thickest_mixed_layer_angstrom": 0.0, "contact_atoms": 61, "contact_atoms_over_3.6_angstrom_from_the_semiconductors": 45, "structure_from_the_learned_potential": {"lattice_angstrom": [[8.716, 0.0, 0.0], [0.0, 12.304, 0.0], [-3.401, -3.806, 43.666]], "species": ["In", "In", "In", "In", "In", "In", "In", "In", "In", "In", "In", "In", "In", "In", "In", "In", "In", "In", "In", "In", "Sb", "Sb", "Ga", "Sb", "Sb", "Ga", "Sb", "Sb", "Al", "Al", "Sb", "Al", "Al", "Sb", "Sb", "Sb", "Ga", "Ga", "Ga", "Sb", "Sb", "Ga", "Sb", "Al", "Sb", "Al", "Sb", "Al", "Sb", "Al", "Ga", "Sb", "Ga", "Sb", "Ga", "Sb", "Ga", "Sb", "Sb", "Al", "Sb", "Al", "Sb", "Al", "Sb", "Al", "Ga", "Sb", "Ga", "Sb", "Ga", "Sb", "Ga", "Sb", "Sb", "Al", "Sb", "Al", "Sb", "Al", "Sb", "Al", "Ga", "Sb", "Ga", "Sb", "Ga", "Sb", "Ga", "Sb", "Sb", "Sb", "Sb", "Al", "Al", "Sb", "Al", "Al", "Ga", "Ga", "Sb", "Sb", "Ga", "Ga", "Sb", "Sb", "Sb", "Sb", "Al", "Al", "Sb", "Al", "Al", "Sb", "Ga", "Sb", "Sb", "Sb", "Sb", "Ga", "In", "In", "In", "In", "In", "In", "In", "In", "In", "In", "In", "In", "In", "In", "In", "In", "In", "In", "In", "In", "In", "In", "In", "In", "In", "In", "In", "In", "In", "In", "In", "In", "In", "In", "In", "In", "In", "In", "In", "In", "In"], "cartesian_positions_angstrom": [[8.557, 2.91, -16.984], [1.493, 9.674, -16.672], [3.042, 4.919, -17.134], [6.358, 5.737, -16.835], [7.065, 8.945, -16.775], [4.328, 11.211, -17.034], [4.326, 2.11, -16.698], [1.682, 0.52, -16.203], [9.394, 6.769, -16.94], [6.939, 0.294, -16.241], [4.136, 7.877, -15.871], [2.199, 3.055, -14.551], [-0.121, 4.929, -14.71], [6.416, 2.836, -14.567], [4.481, 5.08, -14.374], [8.738, 11.078, -14.318], [2.819, 9.864, -13.892], [5.912, 9.965, -14.121], [4.342, 11.98, -12.219], [8.674, 6.248, -12.223], [6.445, 7.957, -12.054], [2.271, 7.833, -11.96], [4.4, 6.293, -11.977], [2.206, 1.582, -12.075], [6.548, 1.505, -12.047], [0.04, 0.063, -11.964], [4.377, 4.657, -9.86], [-0.007, 4.6, -9.874], [2.205, 3.101, -9.876], [6.52, 3.067, -9.871], [8.734, 10.799, -9.801], [6.55, 9.26, -9.757], [2.177, 9.234, -9.719], [4.357, 10.734, -9.677], [6.543, 1.569, -7.651], [2.182, 1.585, -7.659], [-0.004, 6.107, -7.656], [4.37, 6.152, -7.637], [8.725, 12.331, -7.625], [6.564, 7.674, -7.621], [2.163, 7.651, -7.598], [4.357, 0.053, -7.592], [8.716, 10.772, -5.448], [6.537, 9.228, -5.448], [8.716, 4.62, -5.448], [6.537, 3.076, -5.448], [4.358, 10.772, -5.448], [2.179, 9.228, -5.448], [4.358, 4.62, -5.448], [2.179, 3.076, -5.448], [8.716, 0.0, -3.269], [6.537, 7.684, -3.269], [8.716, 6.152, -3.269], [6.537, 1.532, -3.269], [4.358, 0.0, -3.269], [2.179, 7.684, -3.269], [4.358, 6.152, -3.269], [2.179, 1.532, -3.269], [8.716, 10.772, -1.09], [6.537, 9.228, -1.09], [8.716, 4.62, -1.09], [6.537, 3.076, -1.09], [4.358, 10.772, -1.09], [2.179, 9.228, -1.09], [4.358, 4.62, -1.09], [2.179, 3.076, -1.09], [8.716, 0.0, 1.09], [6.537, 7.684, 1.09], [8.716, 6.152, 1.09], [6.537, 1.532, 1.09], [4.358, 0.0, 1.09], [2.179, 7.684, 1.09], [4.358, 6.152, 1.09], [2.179, 1.532, 1.09], [8.716, 10.772, 3.269], [6.537, 9.228, 3.269], [8.716, 4.62, 3.269], [6.537, 3.076, 3.269], [4.358, 10.772, 3.269], [2.179, 9.228, 3.269], [4.358, 4.62, 3.269], [2.179, 3.076, 3.269], [8.716, 0.0, 5.448], [6.537, 7.684, 5.448], [8.716, 6.152, 5.448], [6.537, 1.532, 5.448], [4.358, 0.0, 5.448], [2.179, 7.684, 5.448], [4.358, 6.152, 5.448], [2.179, 1.532, 5.448], [4.355, 10.762, 7.617], [8.71, 4.597, 7.612], [4.354, 4.603, 7.632], [2.172, 9.222, 7.626], [6.539, 9.226, 7.626], [-0.0, 10.782, 7.633], [2.175, 3.069, 7.633], [6.527, 3.068, 7.625], [4.337, 0.01, 9.78], [8.709, 0.062, 9.79], [6.528, 7.65, 9.781], [2.19, 7.638, 9.777], [8.714, 6.125, 9.791], [4.361, 6.099, 9.844], [2.19, 1.579, 9.852], [6.502, 1.564, 9.828], [8.711, 10.736, 11.875], [4.321, 10.749, 11.922], [2.147, 9.196, 11.921], [6.519, 9.245, 11.902], [-0.001, 4.549, 11.947], [2.216, 3.096, 12.081], [6.512, 3.076, 12.041], [4.365, 4.696, 12.142], [4.336, 12.322, 14.051], [2.222, 1.581, 14.303], [6.469, 7.911, 14.176], [2.151, 7.841, 14.202], [6.541, 1.477, 14.19], [4.331, 6.356, 14.313], [-0.077, 6.125, 14.278], [8.762, 12.004, 14.41], [1.561, 9.943, 16.072], [7.203, 9.869, 16.169], [4.402, 11.104, 16.47], [6.125, 2.777, 16.664], [4.367, 5.212, 16.704], [3.109, 2.432, 16.91], [8.089, 5.047, 16.845], [8.78, 8.018, 18.14], [8.116, 11.326, 19.453], [3.229, 7.236, 18.805], [1.984, 0.77, 19.022], [5.664, 9.475, 18.773], [5.273, 0.639, 18.734], [6.24, 6.273, 18.868], [2.483, 10.125, 18.918], [8.157, 2.392, 18.773], [1.772, 4.628, 18.463], [5.858, 10.286, 21.8], [2.783, 9.839, 21.906], [8.141, 8.122, 21.108], [6.902, 1.488, 21.397], [3.82, 0.485, 21.57], [8.891, 11.376, 22.447], [7.632, 4.759, 21.138], [4.626, 3.711, 20.451], [1.624, 2.916, 21.194], [4.925, 7.221, 21.5], [1.875, 5.973, 21.346], [4.293, 8.886, 24.505], [1.158, 7.93, 23.662], [6.859, 6.88, 24.075], [5.966, 12.841, 24.173], [2.568, 11.843, 24.667], [7.42, 9.931, 24.614], [6.452, 3.804, 23.788], [3.528, 2.674, 23.849], [9.118, 1.873, 23.732], [3.706, 5.778, 23.932], [0.758, 4.755, 24.784]]}, "structure_relaxed_in_r2scan": {"lattice_angstrom": [[8.716, 0.0, 0.0], [0.0, 12.304, 0.0], [-3.574, -3.724, 43.616]], "species": ["In", "In", "In", "In", "In", "In", "In", "In", "In", "In", "In", "In", "In", "In", "In", "In", "In", "In", "In", "In", "Sb", "Sb", "Ga", "Sb", "Sb", "Ga", "Sb", "Sb", "Al", "Al", "Sb", "Al", "Al", "Sb", "Sb", "Sb", "Ga", "Ga", "Ga", "Sb", "Sb", "Ga", "Sb", "Al", "Sb", "Al", "Sb", "Al", "Sb", "Al", "Ga", "Sb", "Ga", "Sb", "Ga", "Sb", "Ga", "Sb", "Sb", "Al", "Sb", "Al", "Sb", "Al", "Sb", "Al", "Ga", "Sb", "Ga", "Sb", "Ga", "Sb", "Ga", "Sb", "Sb", "Al", "Sb", "Al", "Sb", "Al", "Sb", "Al", "Ga", "Sb", "Ga", "Sb", "Ga", "Sb", "Ga", "Sb", "Sb", "Sb", "Sb", "Al", "Al", "Sb", "Al", "Al", "Ga", "Ga", "Sb", "Sb", "Ga", "Ga", "Sb", "Sb", "Sb", "Sb", "Al", "Al", "Sb", "Al", "Al", "Sb", "Ga", "Sb", "Sb", "Sb", "Sb", "Ga", "In", "In", "In", "In", "In", "In", "In", "In", "In", "In", "In", "In", "In", "In", "In", "In", "In", "In", "In", "In", "In", "In", "In", "In", "In", "In", "In", "In", "In", "In", "In", "In", "In", "In", "In", "In", "In", "In", "In", "In", "In"], "cartesian_positions_angstrom": [[8.572, 2.89, -16.943], [1.447, 9.702, -16.732], [3.052, 4.958, -17.118], [6.33, 5.795, -16.819], [7.099, 9.047, -16.706], [4.324, 11.175, -16.963], [4.325, 2.142, -16.652], [1.708, 0.523, -16.183], [9.379, 6.78, -16.975], [6.934, 0.264, -16.274], [4.046, 7.922, -15.888], [2.226, 3.038, -14.561], [-0.079, 4.916, -14.716], [6.44, 2.847, -14.597], [4.502, 5.085, -14.402], [8.702, 11.056, -14.355], [2.773, 9.9, -13.904], [5.842, 9.872, -14.095], [4.348, 11.992, -12.259], [8.686, 6.239, -12.222], [6.451, 7.932, -12.026], [2.269, 7.834, -11.976], [4.393, 6.281, -11.976], [2.183, 1.562, -12.08], [6.55, 1.507, -12.07], [0.024, 0.022, -11.978], [4.372, 4.649, -9.862], [-0.008, 4.604, -9.87], [2.199, 3.087, -9.869], [6.523, 3.061, -9.868], [8.729, 10.797, -9.792], [6.54, 9.26, -9.734], [2.181, 9.23, -9.722], [4.351, 10.753, -9.692], [6.54, 1.554, -7.647], [2.178, 1.567, -7.651], [-0.003, 6.109, -7.65], [4.366, 6.143, -7.638], [8.722, 12.329, -7.621], [6.556, 7.658, -7.613], [2.165, 7.642, -7.599], [4.355, 0.045, -7.595], [8.716, 10.772, -5.448], [6.537, 9.228, -5.448], [8.716, 4.62, -5.448], [6.537, 3.076, -5.448], [4.358, 10.772, -5.448], [2.179, 9.228, -5.448], [4.358, 4.62, -5.448], [2.179, 3.076, -5.448], [8.716, 0.0, -3.269], [6.537, 7.684, -3.269], [8.716, 6.152, -3.269], [6.537, 1.532, -3.269], [4.358, 0.0, -3.269], [2.179, 7.684, -3.269], [4.358, 6.152, -3.269], [2.179, 1.532, -3.269], [8.716, 10.772, -1.09], [6.537, 9.228, -1.09], [8.716, 4.62, -1.09], [6.537, 3.076, -1.09], [4.358, 10.772, -1.09], [2.179, 9.228, -1.09], [4.358, 4.62, -1.09], [2.179, 3.076, -1.09], [8.716, 0.0, 1.09], [6.537, 7.684, 1.09], [8.716, 6.152, 1.09], [6.537, 1.532, 1.09], [4.358, 0.0, 1.09], [2.179, 7.684, 1.09], [4.358, 6.152, 1.09], [2.179, 1.532, 1.09], [8.716, 10.772, 3.269], [6.537, 9.228, 3.269], [8.716, 4.62, 3.269], [6.537, 3.076, 3.269], [4.358, 10.772, 3.269], [2.179, 9.228, 3.269], [4.358, 4.62, 3.269], [2.179, 3.076, 3.269], [8.716, 0.0, 5.448], [6.537, 7.684, 5.448], [8.716, 6.152, 5.448], [6.537, 1.532, 5.448], [4.358, 0.0, 5.448], [2.179, 7.684, 5.448], [4.358, 6.152, 5.448], [2.179, 1.532, 5.448], [4.355, 10.768, 7.618], [8.711, 4.607, 7.613], [4.358, 4.614, 7.629], [2.174, 9.224, 7.628], [6.542, 9.23, 7.626], [0.002, 10.791, 7.636], [2.18, 3.076, 7.636], [6.53, 3.071, 7.631], [4.338, 0.011, 9.777], [8.718, 0.06, 9.797], [6.532, 7.651, 9.782], [2.188, 7.631, 9.777], [8.713, 6.128, 9.791], [4.366, 6.11, 9.834], [2.194, 1.573, 9.85], [6.507, 1.547, 9.828], [8.723, 10.757, 11.894], [4.326, 10.748, 11.912], [2.15, 9.194, 11.918], [6.535, 9.252, 11.903], [0.002, 4.558, 11.948], [2.223, 3.101, 12.07], [6.521, 3.071, 12.035], [4.378, 4.699, 12.119], [4.332, 12.31, 14.043], [2.226, 1.586, 14.304], [6.474, 7.924, 14.188], [2.174, 7.818, 14.198], [6.532, 1.471, 14.2], [4.363, 6.321, 14.302], [-0.076, 6.124, 14.286], [8.764, 12.012, 14.456], [1.563, 9.908, 16.073], [7.217, 9.866, 16.201], [4.381, 11.056, 16.434], [6.126, 2.739, 16.708], [4.398, 5.23, 16.721], [3.094, 2.476, 16.916], [8.044, 5.042, 16.858], [8.814, 8.109, 18.204], [8.164, 11.302, 19.474], [3.22, 7.22, 18.784], [2.039, 0.754, 19.028], [5.65, 9.553, 18.789], [5.278, 0.589, 18.797], [6.232, 6.336, 18.872], [2.56, 10.133, 18.893], [8.186, 2.334, 18.779], [1.746, 4.624, 18.488], [5.851, 10.276, 21.864], [2.76, 9.842, 21.883], [8.105, 8.09, 21.134], [6.929, 1.564, 21.42], [3.834, 0.482, 21.61], [8.896, 11.431, 22.444], [7.68, 4.792, 21.069], [4.591, 3.749, 20.503], [1.609, 2.866, 21.214], [4.907, 7.182, 21.469], [1.896, 5.939, 21.343], [4.284, 8.903, 24.45], [1.166, 7.925, 23.641], [6.839, 6.885, 23.99], [5.952, 12.844, 24.158], [2.493, 11.804, 24.647], [7.476, 9.919, 24.586], [6.444, 3.798, 23.699], [3.484, 2.681, 23.856], [9.106, 1.896, 23.745], [3.666, 5.777, 23.909], [0.741, 4.747, 24.766]]}}], "notes_on_the_results": {"notes": ["in cells 2 and 3 the two interfaces together are rich in the semiconductor's anions, as the search could choose among a face's endings and add atoms; a real contact with fewer to draw on could have another barrier", "in 1 of its 4 cells the two crystals have mixed, so the interface isn't abrupt: the barrier there is that of the mixed layer found, and not of the contact's own crystal and face, and the interface energy includes the heat of that reaction, as far as this thin cell and short search let it go", "the search could add or remove atoms at the chemical potentials given, as if from a reservoir, and the interface energy includes what that gained; had the two crystals been their only source, with pure elements left over or the alloy's proportions shifted, the same cells would give 0.34 J/m², or less if those elements reacted in turn", "in cells 1, 2 and 4 the thin contact has sheared, changed its structure or lost its order, as most atoms in its middle have left its crystal's sites, and the interface energy includes what that gained", "the learned potential has this contact's own cell up to 4% from r²SCAN's, so its choice of cells, and the strain energy that the interface energy rests on, are less sure"]}, "run_times": ["structure search with the learned potential PET-MAD, 7 runs (117 to 163 atoms): 579 to 844 s each on 16 vCPUs (AMD EPYC).", "r²SCAN relaxation in our DFT code, 3 runs (117 to 121 atoms): 194 to 337 s each on 16 vCPUs (AMD EPYC, Intel Xeon).", "r²SCAN single point in our DFT code (117 atoms): 922 s on 16 vCPUs (AMD EPYC).", "r²SCAN single point in our DFT code, 2 runs (118 to 121 atoms): 121 to 186 s each on 16 vCPUs (AMD EPYC).", "r²SCAN relaxation in our DFT code (161 atoms): 129 s on 60 vCPUs (Intel Xeon).", "r²SCAN single point in our DFT code (161 atoms): 90 s on 60 vCPUs (AMD EPYC)."]}